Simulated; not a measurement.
{"formula": "Pb2V2O7", "space_group": "P2_1/c", "property": "electric field gradients and quadrupole couplings", "method": {"name": "r²SCAN", "program": "dft", "known_error": "In our tests on 74 crystals, 83 quadrupole couplings of various elements lay typically 10% from the measured ones, and within 25% four times in five, though small ones can be far off."}, "notes": ["The gradients are for atoms at rest. Vzz is the tensor's principal value of largest size. A coupling is the size of eQVzz/h, for the isotope's tabulated quadrupole moment Q (Stone, IAEA, INDC(NDS)-0833, 2021). A site's number counts its element's sites in the structure's order.", "Spin–orbit coupling is left out, which can move the gradients at and beside Pb. In our tests it moved some heavy elements' by next to nothing, and Bi's in Bi₂Se₃ by over half.", "We haven't compared a gradient at Pb1 and Pb2 with measurement, so the known error doesn't cover it.", "The remaining notes are on the crystal's structure and ground state.", "In our tests on thirteen oxides of pentavalent V, the gap in r²SCAN was from 13% narrower than the measured one to 30% wider, and more often wider."], "caution": "Some of these results are doubtful; see the notes after them.", "values": {"sites": {"Pb1": {"Vzz_1e21_V_per_m2": 13.8, "asymmetry": 0.88}, "Pb2": {"Vzz_1e21_V_per_m2": 13.9, "asymmetry": 0.85}, "V1": {"Vzz_1e21_V_per_m2": 2.04, "asymmetry": 0.61, "Vzz_axis": "towards a neighbouring O", "isotope": "51V", "quadrupole_coupling_size_MHz": 2.56, "highest_NQR_line_MHz": 0.527}, "V2": {"Vzz_1e21_V_per_m2": -2.84, "asymmetry": 0.73, "Vzz_axis": "at 55° to its shortest bond (to O)", "isotope": "51V", "quadrupole_coupling_size_MHz": 3.57, "highest_NQR_line_MHz": 0.72}, "O1": {"Vzz_1e21_V_per_m2": -2.76, "asymmetry": 0.51, "isotope": "17O", "quadrupole_coupling_size_MHz": 1.71, "highest_NQR_line_MHz": 0.489}, "O2": {"Vzz_1e21_V_per_m2": -3.55, "asymmetry": 0.48, "isotope": "17O", "quadrupole_coupling_size_MHz": 2.2, "highest_NQR_line_MHz": 0.633}, "O3": {"Vzz_1e21_V_per_m2": -2.14, "asymmetry": 0.86, "isotope": "17O", "quadrupole_coupling_size_MHz": 1.33, "highest_NQR_line_MHz": 0.359}, "O4": {"Vzz_1e21_V_per_m2": -2.24, "asymmetry": 0.59, "isotope": "17O", "quadrupole_coupling_size_MHz": 1.39, "highest_NQR_line_MHz": 0.393}, "O5": {"Vzz_1e21_V_per_m2": 2.36, "asymmetry": 0.7, "isotope": "17O", "quadrupole_coupling_size_MHz": 1.46, "highest_NQR_line_MHz": 0.407}, "O6": {"Vzz_1e21_V_per_m2": -2.51, "asymmetry": 0.96, "isotope": "17O", "quadrupole_coupling_size_MHz": 1.56, "highest_NQR_line_MHz": 0.414}, "O7": {"Vzz_1e21_V_per_m2": 3.02, "asymmetry": 0.65, "isotope": "17O", "quadrupole_coupling_size_MHz": 1.87, "highest_NQR_line_MHz": 0.523}}}, "structure": {"cell": {"a": 7.126, "b": 7.177, "c": 13.462, "beta": 106.56}, "sites": [["Pb", "4e", 0.0541, 0.0944, 0.3686], ["Pb", "4e", 0.3314, 0.1817, 0.1572], ["V", "4e", 0.2034, 0.5601, 0.3908], ["V", "4e", 0.3837, 0.6793, 0.0844], ["O", "4e", 0.0019, 0.1921, 0.1604], ["O", "4e", 0.1544, 0.1211, 0.9603], ["O", "4e", 0.2151, 0.5023, 0.0485], ["O", "4e", 0.2736, 0.02, 0.7915], ["O", "4e", 0.2956, 0.673, 0.6559], ["O", "4e", 0.399, 0.09, 0.3464], ["O", "4e", 0.399, 0.7018, 0.4697]], "relaxed_in": "r²SCAN", "starting_structure": "a measured one from the Crystallography Open Database"}, "ground_state": {"method": "r²SCAN", "program": "dft", "energy_above_hull_meV_per_atom": 0, "magnetic_order": "none"}, "notes_on_the_results": {"notes": ["By Löwdin's projections, V1's d orbitals hold 3.29 electrons, and dxy + dx²−y² − (dxz + dyz)/2 − dz² is +0.13, with z along the axis of Vzz; V2's d orbitals hold 3.28 electrons, and dxy + dx²−y² − (dxz + dyz)/2 − dz² is −0.10, with z along the axis of Vzz. These counts move charge from anions to cations, so they compare only between sites with like neighbours, and to about 0.03 electron. A positive imbalance makes Vzz more positive, but uneven p orbitals, which aren't counted, often outweigh it.", "Where the asymmetry is near 1, Vzz's sign and axis say little."]}, "run_times": {"this_property": ["r²SCAN single point with electric field gradients (44 atoms, 72 k-points): 32 s on 16 vCPUs (AMD EPYC).", "r²SCAN single point (44 atoms, 72 k-points): 46 s on 16 vCPUs (AMD EPYC).", "Together these used 21 vCPU-minutes."]}}